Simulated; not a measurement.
{"material": "amorphous SiO₂/largely crystalline HfO₂ with an oxide layer of 75% Sn and 25% Sr", "family": "dipole layers between amorphous silica and largely crystalline hafnia", "design": {"dopant": "Sr", "codopant": "Sn", "share": 75}, "added_cations_1e14_per_cm2": {"Sn": 5.44, "Sr": 1.81}, "method": "Learned potentials made this structure. NEP89 quenched the two films, and PET-MAD relaxed them, and then, with every mass set to 25 u, melted the middle of the stack at 5000 K, held it at 3200 K for 4.5 ps, cooled it to 1400 K in 9 ps and then to 100 K, and relaxed it. r²SCAN at 500 eV (PAW, Γ point, dipole correction) then relaxed it for up to 12 steps, towards 0.12 eV/Å. Atoms tagged 0 stayed where the potentials put them, and those tagged 2 moved as one body. The undoped stacks' and crystalline oxides' values were calculated beforehand in the DFT code, with the same PAW files. A threshold shift is the vacuum step of a blank, which is the same stack with a layer of HfO₂, less this stack's.", "check_against_measurements": "This method missed its check: for six elements, differences between mean shifts were 0.32 V off, where 0.25 was allowed and predicting no change gives 0.44. That supports a large change's direction, and not its size. The other quantities are unchecked. No measured shift was compared for Sn. Measured with Sr alone, in other stacks: the most negative of five caps of unknown dose (Kirsch et al., Applied Physics Letters, 2008), whose shifts were 0.25 to 0.6 V in size (Sivasubramani et al., VLSI Symposium 2007).", "limits": "There is no silicon channel, gate metal or fixed charge, and the layer was put at the interface by hand. The potentials have no explicit long-range electrostatics. PET-MAD's energies favour large dipoles more than r²SCAN's do, so it probably exaggerates differences between layers. The slab's free faces can set its gap. The melt's height is fixed by an assumed volume for each oxide, which the added thickness mostly repeats.", "note": "This is one small glass. Its step scatters from glass to glass by 0.6 to 1.2 V, depending on the layer, so only the mean of many is a prediction. A state's shares are as the DFT code divides it among the atoms, and another division would give other shares.", "zero_of_the_shifts": "The blank only adds HfO₂ to HfO₂, which should shift nothing, yet its vacuum step lies 0.26 ± 0.05 V from that of the stack with no layer, for an unknown cause. So the zero of these shifts is unsure by about that much, and those from the blank were mostly more negative than the measured ones.", "threshold_shift_of_all_cells_V": {"mean": -0.288, "standard_error": 0.073, "cells": 123, "mean_from_the_stack_with_no_layer": -0.022}, "r2SCAN": {"vacuum_step_hafnia_less_silica_eV": -2.397, "slab_gap_eV": 2.557, "highest_filled_state_shares": {"Si": 0.05, "O": 0.93, "Hf": 0.0, "Sn": 0.0, "Sr": 0.03}, "lowest_empty_state_shares": {"Si": 0.02, "O": 0.57, "Hf": 0.04, "Sn": 0.36, "Sr": 0.02}, "threshold_shift_V": 0.602, "largest_force_left_eV_per_angstrom": 0.099, "dopants": {"Sn": {"effective_coordination_number": 4.67, "oxygen_bond_angstrom": 1.998, "share_of_its_oxygens_on_Si": 0.3, "share_of_its_oxygens_on_Hf": 0.52}, "Sr": {"effective_coordination_number": 5.28, "oxygen_bond_angstrom": 2.485, "share_of_its_oxygens_on_Si": 0.36, "share_of_its_oxygens_on_Hf": 0.45}}, "Si_O_Si_bridges": 43, "oxygens_on_one_Si": 10, "O_O_bonds": 0}, "structure_from_the_learned_potentials": {"cell_angstrom": [10.5, 10.5, 29.0], "elements": "Si O O Si O O Si O O O O O O O O O O O Si Si O Si O O O O Si Si O O Si O O Si Si O Si O Si Si O O O O Si Si O O O O O O O Si Si O O O Si Si Si O O Si O O O Si O O O Si O O O O Hf O O O O Hf O O O O Hf O O O O O O Hf O Hf O O Hf O O O O Hf Hf Hf Hf Hf O Hf Hf Hf Hf O Hf Hf Hf O Hf O O O O Hf O Hf O O O O O O O O O O Hf O O Hf O Hf O O Sn Sn O O Sn O Sn Sr O O O Sn O O Sr O O O O Sn O O", "tags": "0010011010001101100100001001101110110010011110000110110111001001011101011112112111121122221212222122122211212111212211221112211122121222112221121111111111111111111111", "positions_angstrom": [[9.808, 4.388, 5.888], [6.827, 3.411, 7.682], [9.616, 6.297, 12.673], [0.954, 9.727, 6.336], [6.502, 7.398, 5.34], [4.983, 6.673, 9.671], [2.976, 4.493, 9.082], [2.878, 5.903, 8.244], [8.426, 8.005, 9.632], [0.759, 0.532, 5.35], [5.803, 4.938, 5.892], [9.678, 7.114, 7.344], [0.464, 5.376, 14.699], [5.719, 1.452, 12.056], [9.866, 4.404, 7.503], [3.22, 8.477, 9.034], [8.5, 2.073, 12.138], [4.779, 7.23, 7.177], [6.358, 0.833, 6.324], [8.585, 9.48, 10.346], [8.28, 4.0, 5.494], [10.03, 7.358, 5.78], [0.396, 3.266, 5.396], [7.738, 0.859, 7.222], [6.11, 4.304, 10.168], [0.888, 8.255, 5.654], [6.811, 3.658, 6.086], [0.073, 5.45, 11.565], [1.92, 9.702, 10.95], [4.859, 0.7, 7.04], [10.386, 4.111, 9.026], [1.033, 9.674, 13.373], [6.754, 7.022, 14.028], [3.263, 0.778, 7.474], [5.801, 3.242, 8.959], [3.527, 4.725, 10.601], [3.914, 7.117, 8.52], [10.159, 9.804, 7.358], [5.832, 0.595, 10.704], [6.037, 6.415, 6.535], [4.265, 3.652, 8.501], [0.002, 3.87, 12.095], [5.926, 1.684, 9.482], [1.512, 3.832, 8.999], [5.006, 5.406, 10.681], [0.844, 1.93, 6.2], [7.196, 6.24, 7.694], [6.655, 10.052, 5.343], [10.175, 5.834, 5.214], [4.628, 10.013, 10.623], [10.036, 5.392, 9.996], [2.39, 1.992, 6.764], [1.478, 6.142, 11.655], [3.173, 9.824, 9.939], [7.415, 8.677, 5.737], [9.776, 9.383, 11.444], [9.727, 2.851, 9.841], [3.056, 0.708, 9.07], [9.21, 0.554, 7.869], [8.287, 7.394, 8.112], [9.879, 2.494, 11.449], [6.299, 2.237, 5.479], [8.869, 8.301, 5.092], [0.65, 10.187, 11.871], [10.222, 1.77, 7.4], [5.127, 5.012, 14.526], [8.406, 4.69, 14.366], [5.318, 6.404, 13.683], [7.6, 8.695, 7.379], [9.026, 0.22, 9.409], [2.43, 9.941, 7.004], [9.426, 5.904, 14.248], [8.507, 10.224, 14.082], [6.104, 7.777, 19.231], [6.389, 5.429, 20.172], [6.29, 9.004, 23.896], [6.079, 3.932, 18.649], [9.201, 7.255, 15.195], [2.791, 9.006, 23.898], [0.684, 3.169, 18.987], [9.761, 0.642, 20.15], [1.212, 6.714, 19.727], [2.734, 0.01, 20.213], [4.536, 6.601, 21.894], [2.705, 8.931, 16.227], [4.534, 2.716, 18.173], [4.534, 2.603, 23.47], [9.788, 6.565, 23.855], [1.038, 9.325, 22.085], [2.788, 3.751, 23.908], [6.926, 4.2, 16.942], [6.285, 1.31, 23.841], [7.379, 0.866, 18.016], [2.788, 10.44, 22.364], [1.03, 1.355, 21.885], [6.29, 10.441, 22.368], [4.534, 1.35, 21.884], [2.758, 5.411, 20.265], [9.789, 10.445, 22.371], [9.79, 9.008, 23.903], [9.815, 5.771, 20.216], [4.539, 9.323, 22.079], [8.038, 1.354, 21.889], [4.54, 7.857, 23.474], [1.135, 1.377, 19.724], [7.893, 1.506, 19.815], [1.035, 2.603, 23.475], [9.662, 8.178, 17.237], [6.283, 3.752, 23.898], [9.754, 4.449, 18.314], [7.991, 6.888, 19.736], [7.475, 8.671, 14.856], [8.041, 7.857, 23.475], [8.072, 9.242, 16.709], [6.286, 5.191, 22.374], [2.787, 5.192, 22.38], [4.57, 6.605, 19.787], [3.346, 0.412, 14.599], [1.039, 7.859, 23.48], [9.786, 1.312, 23.845], [4.456, 5.244, 18.362], [3.058, 7.819, 19.343], [1.141, 5.518, 18.171], [9.788, 5.195, 22.381], [8.041, 6.603, 21.893], [6.533, 9.524, 18.171], [8.273, 3.4, 19.141], [6.342, 0.021, 20.219], [8.039, 4.077, 22.088], [8.042, 9.326, 22.082], [2.869, 2.547, 19.981], [2.788, 6.564, 23.851], [5.793, 8.742, 16.324], [2.784, 1.31, 23.836], [1.037, 4.078, 22.093], [6.291, 6.561, 23.845], [4.514, 1.311, 19.694], [8.511, 8.642, 19.041], [4.533, 4.074, 22.083], [8.036, 2.605, 23.475], [9.785, 3.754, 23.907], [2.745, 3.952, 18.485], [4.546, 10.243, 18.277], [1.034, 6.606, 21.897], [0.877, 3.59, 15.468], [6.72, 4.01, 15.044], [9.756, 3.524, 16.589], [0.46, 1.276, 11.674], [2.616, 9.445, 18.233], [0.049, 9.62, 16.165], [4.398, 9.304, 15.027], [1.728, 7.289, 13.551], [6.994, 2.096, 14.809], [4.129, 7.491, 14.044], [2.457, 3.626, 16.555], [7.223, 0.941, 13.186], [0.573, 1.756, 14.857], [6.017, 9.802, 13.922], [8.933, 1.149, 16.141], [5.295, 5.972, 12.136], [8.802, 6.306, 17.945], [7.168, 10.085, 10.96], [0.729, 8.324, 18.571], [1.509, 0.015, 15.191], [6.116, 2.552, 20.14], [1.584, 0.617, 17.897]]}, "structure_after_r2SCAN": {"cell_angstrom": [10.5, 10.5, 29.0], "elements": "Si O O Si O O Si O O O O O O O O O O O Si Si O Si O O O O Si Si O O Si O O Si Si O Si O Si Si O O O O Si Si O O O O O O O Si Si O O O Si Si Si O O Si O O O Si O O O Si O O O O Hf O O O O Hf O O O O Hf O O O O O O Hf O Hf O O Hf O O O O Hf Hf Hf Hf Hf O Hf Hf Hf Hf O Hf Hf Hf O Hf O O O O Hf O Hf O O O O O O O O O O Hf O O Hf O Hf O O Sn Sn O O Sn O Sn Sr O O O Sn O O Sr O O O O Sn O O", "tags": "0010011010001101100100001001101110110010011110000110110111001001011101011112112111121122221212222122122211212111212211221112211122121222112221121111111111111111111111", "positions_angstrom": [[9.808, 4.388, 5.888], [6.827, 3.411, 7.682], [9.857, 6.384, 12.631], [0.954, 9.727, 6.336], [6.502, 7.398, 5.34], [4.978, 6.669, 9.68], [2.99, 4.5, 9.095], [2.878, 5.903, 8.244], [8.439, 8.019, 9.631], [0.759, 0.532, 5.35], [5.803, 4.938, 5.892], [9.678, 7.114, 7.344], [0.807, 5.472, 14.6], [5.8, 1.481, 12.077], [9.866, 4.404, 7.503], [3.258, 8.492, 9.045], [8.59, 2.185, 12.155], [4.779, 7.23, 7.177], [6.358, 0.833, 6.324], [8.619, 9.49, 10.345], [8.28, 4.0, 5.494], [10.03, 7.358, 5.78], [0.396, 3.266, 5.396], [7.738, 0.859, 7.222], [6.149, 4.301, 10.153], [0.888, 8.255, 5.654], [6.811, 3.658, 6.086], [0.195, 5.491, 11.473], [1.979, 9.699, 10.97], [4.859, 0.7, 7.04], [10.406, 4.128, 9.007], [1.108, 9.73, 13.361], [7.014, 7.139, 13.861], [3.263, 0.778, 7.474], [5.806, 3.24, 8.954], [3.578, 4.697, 10.61], [3.914, 7.117, 8.52], [10.159, 9.804, 7.358], [5.876, 0.616, 10.728], [6.037, 6.415, 6.535], [4.265, 3.652, 8.501], [0.139, 3.922, 12.03], [5.935, 1.688, 9.492], [1.527, 3.839, 9.009], [5.048, 5.395, 10.676], [0.844, 1.93, 6.2], [7.196, 6.24, 7.694], [6.655, 10.052, 5.343], [10.175, 5.834, 5.214], [4.663, 10.041, 10.644], [10.046, 5.421, 9.956], [2.39, 1.992, 6.764], [1.61, 6.165, 11.434], [3.218, 9.841, 9.941], [7.415, 8.677, 5.737], [9.83, 9.403, 11.43], [9.75, 2.876, 9.827], [3.071, 0.715, 9.072], [9.21, 0.554, 7.869], [8.287, 7.394, 8.112], [9.963, 2.549, 11.424], [6.299, 2.237, 5.479], [8.869, 8.301, 5.092], [0.695, 10.221, 11.858], [10.222, 1.77, 7.4], [5.459, 5.136, 14.577], [8.738, 4.77, 14.355], [5.57, 6.476, 13.641], [7.6, 8.695, 7.379], [9.042, 0.235, 9.412], [2.43, 9.941, 7.004], [9.748, 5.991, 14.208], [8.703, 10.329, 14.037], [6.471, 7.803, 19.158], [6.762, 5.465, 20.116], [6.67, 9.039, 23.838], [6.452, 3.961, 18.602], [9.509, 7.33, 15.156], [3.171, 9.042, 23.84], [1.049, 3.214, 18.93], [10.137, 0.673, 20.1], [1.584, 6.739, 19.66], [3.104, 0.049, 20.167], [4.916, 6.636, 21.836], [2.999, 8.991, 16.228], [4.913, 2.748, 18.1], [4.914, 2.638, 23.412], [10.168, 6.6, 23.797], [1.418, 9.361, 22.027], [3.168, 3.787, 23.849], [7.324, 4.284, 16.912], [6.665, 1.346, 23.783], [7.718, 0.903, 17.956], [3.168, 10.476, 22.306], [1.41, 1.39, 21.827], [6.67, 10.477, 22.31], [4.914, 1.386, 21.826], [3.134, 5.451, 20.206], [10.169, 10.48, 22.313], [10.17, 9.044, 23.844], [10.191, 5.797, 20.161], [4.919, 9.359, 22.021], [8.418, 1.39, 21.83], [4.92, 7.892, 23.416], [1.498, 1.435, 19.673], [8.269, 1.52, 19.75], [1.415, 2.638, 23.417], [9.986, 8.257, 17.201], [6.663, 3.787, 23.839], [10.117, 4.492, 18.264], [8.36, 6.939, 19.683], [7.757, 8.736, 14.8], [8.421, 7.893, 23.417], [8.371, 9.271, 16.659], [6.666, 5.227, 22.316], [3.167, 5.228, 22.322], [4.941, 6.632, 19.724], [3.578, 0.367, 14.437], [1.419, 7.894, 23.422], [10.166, 1.348, 23.787], [4.826, 5.27, 18.305], [3.433, 7.847, 19.269], [1.514, 5.555, 18.111], [10.168, 5.23, 22.323], [8.421, 6.638, 21.834], [6.855, 9.554, 18.108], [8.655, 3.406, 19.082], [6.708, 0.048, 20.159], [8.419, 4.112, 22.03], [8.422, 9.361, 22.024], [3.245, 2.594, 19.914], [3.168, 6.599, 23.793], [6.087, 8.761, 16.274], [3.164, 1.345, 23.778], [1.417, 4.114, 22.035], [6.671, 6.597, 23.787], [4.884, 1.36, 19.631], [8.87, 8.694, 19.004], [4.913, 4.11, 22.024], [8.416, 2.641, 23.416], [10.165, 3.789, 23.849], [3.119, 3.986, 18.403], [4.885, 10.287, 18.219], [1.414, 6.641, 21.839], [1.218, 3.682, 15.37], [7.048, 4.116, 15.022], [10.128, 3.617, 16.52], [0.515, 1.307, 11.638], [2.952, 9.493, 18.208], [0.328, 9.748, 16.166], [4.648, 9.32, 15.022], [2.026, 7.401, 13.225], [7.201, 2.199, 14.787], [4.372, 7.546, 14.01], [2.786, 3.679, 16.476], [7.344, 1.015, 13.173], [0.899, 1.842, 14.802], [6.246, 9.879, 13.94], [9.208, 1.253, 16.046], [5.375, 5.951, 12.133], [9.18, 6.366, 17.906], [7.218, 10.109, 10.979], [1.087, 8.364, 18.531], [1.769, 0.064, 15.118], [6.493, 2.581, 20.09], [1.959, 0.683, 17.868]]}, "run_times": ["melt and quench of 2 cells with the learned potential PET-MAD, 64 runs (166 atoms): 2,169 to 5,450 s each on 4 vCPUs (AMD EPYC, Intel Xeon).", "r²SCAN relaxation, 127 runs (166 atoms): 110 to 1,096 s each on 16 vCPUs (AMD EPYC, Intel Xeon).", "HSE06 single point, 4 runs (166 atoms): 696 to 1,161 s each on 16 vCPUs (Intel Xeon)."]}